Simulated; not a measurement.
{"step": "Pt(acac)* → Pt(CH3C(O)CHC(CH2)O)* + H*", "abbreviations": {"acac": "acetylacetonate, C5H7O2"}, "face": "PtSi(011)", "about": "Part of a network of reactions for the thermal atomic layer deposition of PtSi on itself. The slab was cut from the crystal at rev-vdW-DF2's lattice (a = 5.657, b = 3.626, c = 5.967 Å), and is 8.2 Å thick, with its lowest 50% of atoms held and Si outermost. In rev-vdW-DF2 it had the lowest surface energy of 37 endings of 9 low-index faces that aren't polar, each in its smallest cell, at chemical potentials midway between those of the film's equilibria with its two neighbouring solids. In rev-vdW-DF2's tests of this slab with Cl, CO and an adatom, a finer k-mesh than the energies' moved an energy of adsorption by up to 0.02 eV (1.4%), and more held layers by 0.11 eV (9.7%), where the percentages are of those energies' mean size.", "method": "Plane-wave PAW DFT in our DFT code. rev-vdW-DF2 made the structures and vibrations, from starts that learned potentials proposed, and r²SCAN+rVV10, optB88-vdW and RPBE are single points on those structures. optB88-vdW is close kin to rev-vdW-DF2, so their agreement shows little, and RPBE has no dispersion, so it binds large fragments too weakly. A star marks what is adsorbed. Each fragment is alone in its cell on a clean face, where a film that grows is crowded and rough. Energies are electronic, with no zero-point energy unless they say so. The slab is Pt48Si48, with its lowest 48 atoms held, in a cell of 1.58 nm² by 25 Å, with a dipole correction. Its k-mesh is 2×2 shifted for structures and 2×2 shifted for energies, which are extrapolated from a Gaussian smearing of 0.2 eV. Each energy had a search for lower electronic states. rev-vdW-DF2's also tested for a magnet, and the other methods have spin only where it found one. Wavenumbers are with the slab held still, so by the reduced mass the stretch of a bond to one of its atoms is too low, by up to about half where that atom is much the lighter. Reactants and products are each at their lowest found, and apart, from runs that aren't among those timed here. Atoms count as bonded within 1.22 times the sum of their covalent radii plus 0.1 Å, and hollows of different stacking aren't told apart.", "search": "The learned potential PET-MAD began 18 scans and 40 guesses with the bonds half made, and refined the lowest, which it also tried at 24 other places. Another learned potential climbed from 32 copies of the lowest tops. A second search began from a low pose of Pt(acac)* that DFT had relaxed. DFT tried 4 of the lowest paths, and a lower one may exist. Moves between sites and conformers are taken to be faster than the step. One calculator jumped between all these structures, which is the likely cause of any warning on its trajectory's energy.", "known_errors": ["Against 15 barriers of small molecules on Ru, Rh, Ir and NiAl, derived from measurements (three are those of functionals that match molecular beams, one of them RPBE), the mean absolute error was 0.41 eV (46% of the mean size) in rev-vdW-DF2, 0.50 (55%) in r²SCAN+rVV10, 0.35 (39%) in optB88-vdW and 0.16 (18%) in RPBE. On average rev-vdW-DF2 put the 7 from the gas 0.56 eV (77%) too low, the 5 splittings on the surface 0.29 eV (31%) too low and the 3 recombinations 0.28 eV (22%) too high. In rev-vdW-DF2, 29 differences between them of over 0.2 eV (0.87 on average) were 58% off, and 86% had the right sign. So rev-vdW-DF2 missed our pass mark (0.2 eV and 25%, with differences under 50% off and 85% right in sign). RPBE met it. Trends between faces are barely tested. No measured case had a halogen, a precursor or a large ligand, or was on Mo or a silicide.", "In all 26 whole reactions that were checked against tabulated enthalpies (of metal halides, carbonyls and RuO₄), all four methods put the way from the gaseous precursor to the film too far uphill, by a mean 1.6 to 1.9 eV a molecule (47% to 57% of the mean size). Their spread doesn't show this error, and how it's shared among the steps is unknown.", "A random 162 steps were searched again on PET-MAD alone, about three times as hard and from another seed. In rev-vdW-DF2 its top was over 0.1 eV lower (about 14% of a typical barrier) in 24, and that much higher in 11. Only 10 of the lower ones were converged saddles that lead to the products, and those were at most 0.5 eV lower.", "As a test of the program alone, VASP made r²SCAN+rVV10 single points on the same structures for 1099 steps of smaller fragments without spin. Its barriers differed from our DFT code's by a mean 0.004 eV (0.6% of their mean size), and by at most 0.03."], "outcome": "The top is a saddle that was converged on DFT's forces, with a negative curvature along its mode. DFT relaxations from its two sides gave the structures before and after it. Those could stop at 0.05 eV/Å, so either may be a shelf and no true minimum.", "top_above_the_reactants_eV": {"rev-vdW-DF2": 1.06, "r²SCAN+rVV10": 1.05, "optB88-vdW": 1.13, "RPBE": 1.12, "range": "0.08 eV, 7% of their mean size (0.08 eV without RPBE)"}, "reaction_energy_eV": {"rev-vdW-DF2": 0.0, "r²SCAN+rVV10": -0.21, "optB88-vdW": -0.02, "RPBE": -0.07, "range": "0.21 eV, of values near zero (0.21 eV without RPBE)", "signs": "too near zero to tell"}, "rates": {"about": "By transition-state theory, at kT/h over the highest in free energy of the top and the two sides, with no tunnelling, diffusion or count of equivalent paths. Where two fragments meet, a constant is per site, and is to be multiplied by both coverages. The adsorbate's atoms vibrate harmonically on a rigid slab, with imaginary modes and those under 50 cm⁻¹ raised to that, which understates the entropy of what is loosely bound.", "°C": [200, 300, 400], "forward": {"rev-vdW-DF2_zero_point_change_to_the_top_eV": -0.15, "rev-vdW-DF2_prefactor_over_the_top_at_300_°C_per_s": "2.6e+12", "log10_rate_constant_per_s": {"rev-vdW-DF2": [2.7, 4.4, 5.7], "r²SCAN+rVV10": [2.8, 4.5, 5.7], "optB88-vdW": [1.9, 3.8, 5.1], "RPBE": [2.1, 3.9, 5.2], "range": [0.9, 0.7, 0.6], "range_without_RPBE": [0.9, 0.7, 0.6]}}, "backward": {"rev-vdW-DF2_zero_point_change_to_the_top_eV": -0.07, "rev-vdW-DF2_prefactor_over_the_top_at_300_°C_per_s": "1.3e+12", "log10_rate_constant_per_s": {"rev-vdW-DF2": [1.5, 3.4, 4.7], "r²SCAN+rVV10": [-0.6, 1.6, 3.2], "optB88-vdW": [0.5, 2.6, 4.0], "RPBE": [0.2, 2.3, 3.8], "range": [2.1, 1.8, 1.5], "range_without_RPBE": [2.1, 1.8, 1.5]}}}, "in_rev-vdW-DF2": {"apart": {"Pt(acac)*": "Pt to 2 Pt and 1 Si; O to 1 Si (×2)", "Pt(CH3C(O)CHC(CH2)O)*": "Pt to 2 Pt and 2 Si; C to 1 Si; O to 1 Si", "H*": "H to 1 Si"}, "along_the_path": {"before": {"eV_against_the_top_on_the_structures_mesh": -0.85, "parting_C11–H13_Å": 1.09, "bonded": "Pt to 2 Pt and 1 Si; O to 1 Si (×2)"}, "top": {"eV_against_the_top_on_the_structures_mesh": 0.0, "parting_C11–H13_Å": 1.65, "bonded": "Pt to 2 Pt and 1 Si; O to 1 Si (×2)"}, "after": {"eV_against_the_top_on_the_structures_mesh": -0.59, "parting_C11–H13_Å": 2.77, "bonded": "Pt to 2 Pt and 1 Si; O to 1 Si (×2)"}}, "at_the_top": {"bonds_to_the_slab_Å": {"Pt1–Si(s)": [2.3], "Pt1–Pt(s)": [2.75, 2.95], "O7–Si(s)": [1.69], "O15–Si(s)": [1.7]}, "own_bonds_Å": {"Pt1–C6": 2.27, "C2–C6": 1.5, "C6–O7": 1.39, "Pt1–C8": 2.3, "C6–C8": 1.46, "Pt1–C10": 2.27, "C8–C10": 1.43, "Pt1–C11": 2.28, "C10–C11": 1.46, "Pt1–H13": 1.66, "C10–O15": 1.37}, "bader_charge_e": -1.74, "bader_charges_e": {"Pt1": -0.33, "C2": 0.06, "C6": 0.5, "O7": -1.33, "C8": -0.07, "C10": 0.53, "C11": -0.05, "O15": -1.34}, "work_function_eV": {"clean": 5.07, "with_it": 4.36}, "d_band_centre_of_the_bonded_atoms_when_clean_eV": -3.4, "largest_move_of_a_slab_atom_Å": 0.13, "wavenumbers_cm-1": "879i 68 77 105 128 144 166 186 202 230 268 307 322 358 386 403 441 478 543 605 676 805 837 849 904 974 999 1016 1051 1080 1182 1251 1296 1351 1379 1411 1418 1445 1857 2930 3014 3023 3046 3072 3126", "structure_Å": "Pt1 0.00 0.00 1.34; C2 0.77 1.98 3.70; H3 0.75 1.09 4.33; H4 1.49 2.70 4.13; H5 -0.22 2.45 3.71; C6 1.19 1.69 2.28; O7 1.24 2.89 1.58; C8 2.13 0.66 1.88; H9 2.91 0.94 1.16; C10 1.99 -0.73 2.16; C11 0.93 -1.26 3.00; H12 0.86 -2.35 2.99; H13 -0.63 -0.95 2.55; H14 0.78 -0.82 3.99; O15 2.82 -1.65 1.58; Pt(s) -0.85 -1.37 -1.13; Pt(s) 0.67 1.10 -1.09; Si(s) -1.67 0.88 0.02; Si(s) 0.91 3.31 -0.03; Si(s) 3.20 -2.03 -0.04"}}, "run_times": ["a search for a fragment's poses with the learned potential PET-MAD (111 atoms): 2,275 s on 16 vCPUs (Intel Xeon).", "a search for a step's saddles with the learned potential PET-MAD, 2 runs (111 atoms): 1,561 to 2,027 s each on 16 vCPUs (AMD EPYC).", "rev-vdW-DF2 search for a saddle and its ends in our DFT code, with the learned potential PET-MAD choosing the steps, 3 runs (111 atoms): 723 to 1,084 s each on 16 vCPUs (AMD EPYC).", "rev-vdW-DF2 relaxation of a slab in our DFT code (96 atoms): 43 s on 16 vCPUs (AMD EPYC).", "rev-vdW-DF2 single point on a slab in our DFT code, with a search for lower electronic states, 3 runs (96 to 111 atoms): 25 to 437 s each on 16 vCPUs (AMD EPYC).", "r²SCAN+rVV10 single point on a slab in our DFT code, with a search for lower electronic states, 2 runs (96 to 111 atoms): 137 to 166 s each on 16 vCPUs (AMD EPYC).", "optB88-vdW single point on a slab in our DFT code, with a search for lower electronic states, 2 runs (96 to 111 atoms): 42 to 89 s each on 16 vCPUs (AMD EPYC, Intel Xeon).", "RPBE single point on a slab in our DFT code, with a search for lower electronic states, 2 runs (96 to 111 atoms): 25 to 41 s each on 16 vCPUs (AMD EPYC).", "searches for saddles and their ends with a learned potential, and not DFT (111 atoms): 12 s on one shared H100.", "rev-vdW-DF2 force constants of an adsorbate by finite differences in our DFT code, 3 runs (111 atoms): 960 to 2,450 s each on 16 vCPUs (Intel Xeon)."]}